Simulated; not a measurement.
{"formula": "Mg(HSeO3)2·4H2O", "space_group": "C2/c", "property": "refractive index and optical absorption", "method": {"name": "r²SCAN+rVV10 by independent particles, moved to HSE06's gap, without excitons, local fields, phonons or spin–orbit coupling", "program": "dft", "known_error": "In our tests on 54 crystals with direct gaps over 1.2 eV, it missed the refractive index measured below the gap by 3% on average, while Abbe numbers were about a quarter too high, and absorption near the edge was often only half the measured."}, "notes": ["Local fields would lower the index and the absorption most for light polarised perpendicular to its chains.", "The onsets share the error of HSE06's gap. In our tests on 19 crystals other than halides to which it gave over 6 eV, HSE06 missed the measured gap, mostly an edge of absorption, by 0.65 eV on average, and was usually too narrow.", "Coordinates of k are in the reciprocal axes of the conventional cell.", "The remaining notes are on the crystal's structure and ground state.", "The gap in r²SCAN+rVV10 is typically 20 to 30% too narrow, by our tests."], "values": {"refractive_index_at_long_wavelengths": 1.6, "electronic_permittivity": 2.55, "refractive_index_at_589_nm": 1.61, "refractive_index_at_589_nm_by_polarisation": {"along b": 1.58, "at 22° from a": 1.61, "at 15° from c": 1.65}, "birefringence_at_long_wavelengths": 0.064, "birefringence_at_589_nm": 0.069, "abbe_number": 49, "onset_of_direct_absorption_at_1_per_μm_eV": 6.54, "onset_above_band_gap_eV": 0.02, "onset_of_direct_absorption_at_10_per_μm_eV": 6.61, "direct_absorption_at_589_nm_per_μm": 0, "efficiency_of_an_ideal_solar_cell_0.5_μm_thick_by_direct_absorption_percent": 0.0}, "structure": {"cell": {"a": 14.54, "b": 7.403, "c": 10.939, "beta": 126.89}, "sites": [["Mg", "4e", 0, 0.0313, 0.25], ["H", "8f", 0.0596, 0.3809, 0.3328], ["H", "8f", 0.0618, 0.3195, 0.8316], ["H", "8f", 0.176, 0.4317, 0.064], ["H", "8f", 0.1792, 0.2291, 0.2272], ["H", "8f", 0.2323, 0.4878, 0.9834], ["Se", "8f", 0.1377, 0.135, 0.6131], ["O", "4e", 0, 0.3031, 0.25], ["O", "4e", 0, 0.7581, 0.25], ["O", "8f", 0.1129, 0.037, 0.1898], ["O", "8f", 0.1398, 0.0339, 0.4782], ["O", "8f", 0.1579, 0.4687, 0.9658], ["O", "8f", 0.2108, 0.3545, 0.2399]], "relaxed_in": "r²SCAN+rVV10", "starting_structure": "a calculated one from the Materials Project"}, "ground_state": {"method": "r²SCAN+rVV10", "program": "dft", "energy_above_hull_meV_per_atom": 0, "magnetic_order": "none"}, "notes_on_the_results": {"notes": ["Every transition is moved up by 1.15 eV, which makes the least direct gap 6.52 eV, as in HSE06. That is also its band gap.", "The transition across r²SCAN+rVV10's least direct gap, at a point near k = (0, 0.43, 0), is weak: its Kane energy 2|p|²/m is 0.08 eV, as a mean over polarisations. The first transition at that point whose mean Kane energy is 1 eV or more lies 1.36 eV higher. But absorption is strong just above that gap, so the transition across the least direct gap doesn't describe the edge.", "The polarisations' onsets lie close together: their spread, from where one reaches 1 per μm to where all do, is 0.06 eV.", "Up to 14 eV, the mean ε₂, smoothed, has 5 peaks, of which the lowest in energy and the most prominent are 1.9 at 6.9 eV, 2.6 at 7.9 eV, 2.5 at 8.5 eV and 2.4 at 12.4 eV."]}, "run_times": {"this_property": ["HSE06 single point with band energies (46 atoms, 16 k-points, bands at 4 k-points): 46 s on 16 vCPUs (AMD EPYC).", "r²SCAN+rVV10 single point with independent-particle optics, 2 runs (46 atoms, 45 k-points): 30 s (1 k-point for the optics, 76 empty bands) and 4.7 min (113 empty bands) on 16 vCPUs (AMD EPYC).", "Together these used 95 vCPU-minutes."]}}